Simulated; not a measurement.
{"formula": "Re6IrPd", "space_group": "P-6m2", "property": "electric field gradients and quadrupole couplings", "method": {"name": "r²SCAN", "program": "our DFT code", "known_error": "These runs use's own PAW data, which differ from the ground state's."}, "notes": ["The gradients are for atoms at rest. Vzz is the tensor's principal value of largest size. A coupling is the size of eQVzz/h, for the isotope's tabulated quadrupole moment Q (Stone, IAEA, INDC(NDS)-0833, 2021). A site's number counts its element's sites in the structure's order.", "Spin–orbit coupling is left out, which can move the gradients at and beside Re and Ir. In our tests it moved some heavy elements' by next to nothing, and Bi's in Bi₂Se₃ by over half."], "structure": {"cell": {"a": 5.534, "c": 4.385}, "sites": [["Re", "3j", 0.5061, 0.4939, 0], ["Re", "3k", 0.8263, 0.1737, 0.5], ["Ir", "1a", 0, 0, 0], ["Pd", "1d", "1/3", "2/3", 0.5]], "relaxed_in": "r²SCAN", "starting_structure": "a calculated one from the Open Quantum Materials Database"}, "values": {"sites": {"Re1": {"Vzz_1e21_V_per_m2": -6.99, "asymmetry": 0.04, "isotope": "187Re", "quadrupole_coupling_size_MHz": 328, "highest_NQR_line_MHz": 98.4}, "Re2": {"Vzz_1e21_V_per_m2": 19.4, "asymmetry": 0.64, "isotope": "187Re", "quadrupole_coupling_size_MHz": 909, "highest_NQR_line_MHz": 255}, "Ir": {"Vzz_1e21_V_per_m2": -6.19, "asymmetry": 0.0, "Vzz_axis": "along c", "isotope": "191Ir", "quadrupole_coupling_size_MHz": 122, "highest_NQR_line_MHz": 61.1}, "Pd": {"Vzz_1e21_V_per_m2": -2.45, "asymmetry": 0.0, "isotope": "105Pd", "quadrupole_coupling_size_MHz": 39.1, "highest_NQR_line_MHz": 11.7}}}, "ground_state": {"method": "r²SCAN", "program": "our DFT code", "energy_above_hull_meV_per_atom": 0, "magnetic_order": "none"}, "notes_on_the_results": {"notes": ["By Löwdin's projections in our DFT code, Ir's d orbitals hold 7.87 electrons, and dxy + dx²−y² − (dxz + dyz)/2 − dz² is 0.00, with z along the axis of Vzz. These counts move charge from anions to cations, so they compare only between sites with like neighbours, and to about 0.03 electron. A positive imbalance makes Vzz more positive, but uneven p orbitals, which aren't counted, often outweigh it.", "The gradient at Pd is what is left of large parts that cancel. In our repeats of gradients over 0.3 × 10²¹ V/m² that passed our other checks, our DFT code's and VASP's sizes differed by over a quarter at 3 of 36 sites of Pd.", "The gradient at Ir is less sure than the known error says.", "At Re1, Re2 and Pd, a coarser mesh of k-points may change the gradient by up to a quarter, or by 0.04 × 10²¹ V/m² where it is small."]}, "run_times": {"this_property": ["Our DFT code, r²SCAN single point with electric field gradients (8 atoms, 4,275 k-points): 1.9 min on 4 vCPUs (Intel Xeon).", "Our DFT code, r²SCAN single point with electric field gradients on a coarser k-mesh as a check (8 atoms, 2,160 k-points): 2.4 min on 4 vCPUs (Intel Xeon).", "Our DFT code, r²SCAN single point (8 atoms, 891 k-points): 32 s on 4 vCPUs (Intel Xeon).", "Together these used 19 vCPU-minutes."]}}